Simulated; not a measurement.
{"formula": "BaSrZnO3", "space_group": "Cmcm", "property": "dielectric response", "method": {"name": "r²SCAN perturbation theory, at 0 K", "program": "dft", "known_error": "In our tests against measurements, in r²SCAN, electronic permittivities of main-group and closed-shell compounds were typically 4% too high (65 crystals), and static ones under 20 were 4% off (85, mostly measured at room temperature)."}, "notes": ["The indices and the reflectance, at normal incidence, hold well below the gap and above the vibrations, and the polarisability is by Clausius and Mossotti's relation. A single permittivity is a mean over directions, and the single index and the reflectance follow from the mean electronic permittivity. The principal indices are listed lowest first, and the birefringence is their spread.", "Tensors have x along a and y in the plane of a and b, and a Born tensor is that of the atom at its site's listed position, with a row for each direction of the field. An element's sites are numbered in the structure's order.", "The listed frequencies are harmonic, at Γ and transverse, with each degenerate set given once. Stability away from Γ wasn't calculated.", "The remaining notes are on the crystal's structure and ground state.", "The gap in r²SCAN is typically 20 to 30% too narrow, by our tests."], "structure": {"cell": {"a": 3.561, "b": 11.847, "c": 10.128}, "sites": [["Ba", "4c", 0, 0.242, 0.25], ["Sr", "4a", 0, 0, 0], ["Zn", "4c", 0, 0.517, 0.25], ["O", "4c", 0, 0.9285, 0.25], ["O", "8f", 0, 0.3805, 0.6009]], "relaxed_in": "r²SCAN", "starting_structure": "a calculated one from the Alexandria database"}, "values": {"static_permittivity": 13.8, "electronic_permittivity": 3.65, "ionic_permittivity": 10.1, "refractive_index": 1.91, "principal_refractive_indices": [1.871, 1.887, 1.974], "birefringence": 0.102, "reflectance_below_the_gap": 0.098, "electronic_polarisability_Å3_per_formula_unit": 12.0, "static_permittivity_tensor": [[18.4, 0, 0], [0, 11.3, 0], [0, 0, 11.6]], "electronic_permittivity_tensor": [[3.89, 0, 0], [0, 3.56, 0], [0, 0, 3.5]], "born_charges_e": [{"site": "Ba", "mean": 2.65, "tensor": [[2.91, 0, 0], [0, 3.02, 0], [0, 0, 2.02]]}, {"site": "Sr", "mean": 2.36, "tensor": [[2.47, 0, 0], [0, 1.84, 0.28], [0, 0.48, 2.76]]}, {"site": "Zn", "mean": 1.75, "tensor": [[2.14, 0, 0], [0, 1.55, 0], [0, 0, 1.55]]}, {"site": "O1", "mean": -2.32, "tensor": [[-2.89, 0, 0], [0, -2.28, 0], [0, 0, -1.77]]}, {"site": "O2", "mean": -2.22, "tensor": [[-2.32, 0, 0], [0, -2.06, 0.21], [0, 0.26, -2.28]]}], "infrared_active_frequencies_cm-1": [72, 77, 116, 117, 155, 163, 180, 182, 243, 251, 276, 322, 332, 390, 445, 525], "permittivity_that_each_adds": [0.16, 1.69, 0.49, 0.0, 0.03, 1.51, 0.01, 0.35, 0.93, 3.0, 0.58, 0.98, 0.13, 0.05, 0.19, 0.02], "other_optical_frequencies_cm-1": [56, 68, 69, 106, 128, 156, 173, 258, 264, 264, 277, 318, 335, 391, 418, 490, 514], "highest_polar_longitudinal_frequency_cm-1": 536}, "ground_state": {"method": "r²SCAN", "program": "dft", "energy_above_hull_meV_per_atom": 88, "magnetic_order": "none"}, "notes_on_the_results": {"notes": ["Of the 10.1 that the ions add to the mean permittivity, 3.00 comes from the vibration at 251 cm⁻¹ (kinetic energy 79% O and 16% Sr), 1.69 from that at 77 cm⁻¹ (59% Ba, 25% Sr and 10% Zn) and 1.51 from that at 163 cm⁻¹ (48% Ba, 25% Zn and 25% O). The lowest vibration that adds 0.1 or more is at 72 cm⁻¹ (42% Ba, 36% Sr and 15% Zn), and adds 0.16. The polar vibrations' mean frequency, weighted by what each adds and taken over inverse squares, is 142 cm⁻¹.", "The lowest optical vibration's kinetic energy is 95% Ba, and the highest one's 92% O.", "The structure's symmetry forbids piezoelectricity."]}, "run_times": {"this_property": ["r²SCAN DFPT Γ-point phonons, permittivity and Born charges with their ground state (12 atoms, 80 k-points, further k-points of its own for the field's response): 41 s on 16 vCPUs (Intel Xeon)."]}}